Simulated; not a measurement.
{"formula": "TaCoSi", "space_group": "P2_1/m", "property": "orbital make-up of the electronic states", "method": {"name": "r²SCAN, with Löwdin's projections of the states", "program": "our DFT code", "known_error": "In our tests on 61 crystals, our DFT code and VASP agreed within 0.05 eV on a centre and 1 point on a share nine times in ten, but another choice of orbitals often changes a share by 10 to 60% of itself, and typically moves a centre by 0.1 eV, or by 0.3 for an early metal's d and 0.7 for a metal's p."}, "notes": ["Our DFT code projects the states on free atoms' orbitals, made orthogonal by Löwdin's method, and our own script averages over energy, so counts and shares are approximate.", "A shell's centre is the mean energy of the middle 80% of its filled states, over all its element's atoms, and its marks are the means around their 10% and 90% points. Its count includes its share of the bonds, so a formally empty shell has one too.", "Energies are from the Fermi level, and states are counted down to −12 eV, or −17 for Ta 5d and Si 3p. A shell may have gaps between its marks, so its centre is a mean and needn't be a level. Weight in a distant band can pull a mark far out, and the centre too.", "Densities of states are of both spins, and are converged to about 5%, except beside narrow peaks and in dips. Those at the Fermi level are averaged over about 0.1 eV, so beside a steep edge they take in its tail.", "The rest of the states lies in shells that aren't named, such as most elements' outer s, or in no orbital, as between the atoms. Most metals' empty p shells aren't projected on, so their neighbours' counts and shares take in part of that weight.", "These states are calculated without spin–orbit coupling, which would split Ta 5d.", "The remaining notes are on the crystal's structure and ground state.", "r²SCAN puts the magnetic metals Cr, Fe and Co too low in energy beside many of their compounds, so one that has been made can seem unstable, most of all where that element is among its competing phases."], "caution": "The crystal's structure or ground state is in some doubt; see the notes after the results.", "values": {"filled_shells": {"Ta 5d": {"electrons_per_atom": 4.2, "centre_eV": -3.16, "lower_mark_eV": -7.1, "upper_mark_eV": -0.8}, "Co 3d": {"electrons_per_atom": 8.0, "centre_eV": -2.16, "lower_mark_eV": -4.3, "upper_mark_eV": -0.7}, "Si 3p": {"electrons_per_atom": 3.0, "centre_eV": -4.35, "lower_mark_eV": -6.7, "upper_mark_eV": -1.9}}, "states_at_the_fermi_level_per_eV_per_atom": 0.33, "mean_states_per_eV_per_atom_in_ranges_from_the_fermi_level": {"−1.5 to 0 eV": 0.85, "−0.3 to 0 eV": 0.38, "0 to 0.3 eV": 0.4, "0 to 1.5 eV": 0.62}, "shares_at_the_fermi_level_percent": {"Co 3d": 46, "Ta 5d": 44, "Si 3p": 5, "the rest": 5}, "states_at_the_fermi_level_per_eV_per_atom_of_its_element": {"Ta 5d": 0.43, "Co 3d": 0.45, "Si 3p": 0.054}}, "structure": {"cell": {"a": 6.14, "b": 3.646, "c": 10.516, "beta": 90.08}, "sites": [["Ta", "2e", 0.0146, 0.25, 0.2044], ["Ta", "2e", 0.5202, 0.25, 0.1209], ["Ta", "2e", 0.6534, 0.25, 0.4252], ["Co", "2e", 0.0091, 0.25, 0.5911], ["Co", "2e", 0.1417, 0.25, 0.9577], ["Co", "2e", 0.6448, 0.25, 0.7065], ["Si", "2e", 0.2251, 0.25, 0.4124], ["Si", "2e", 0.276, 0.25, 0.7479], ["Si", "2e", 0.7716, 0.25, 0.9218]], "relaxed_in": "r²SCAN", "starting_structure": "a calculated one from the Alexandria database"}, "ground_state": {"method": "r²SCAN", "program": "our DFT code", "energy_above_hull_meV_per_atom": 43, "magnetic_order": "none"}, "notes_on_the_results": {"notes": ["Within 1.5 eV of the Fermi level the density of states, per eV and atom and averaged over about 0.1 eV, is highest (1.43) at −1.40 eV. Within 1.5 eV of the Fermi level it is lowest (0.33) at −0.05 eV.", "The remaining notes are on the crystal's structure and ground state.", "The crystal lies 43 meV per atom above another structure of this formula, one from the Materials Project in space group Pnma."]}, "run_times": {"this_property": ["Our DFT code, r²SCAN single point with density of states (18 atoms, 240 k-points, 1,386-point k-mesh for the density of states): 2.3 min on 16 vCPUs (Intel Xeon)."]}}